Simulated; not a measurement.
{"formula": "Mg3PtAu2", "space_group": "P4/mmm", "property": "electron–phonon coupling and superconductivity", "method": {"name": "Harmonic phonons and their coupling to the electrons by linear response in r²SCAN, without spin–orbit coupling, and then the isotropic Eliashberg equations, with an assumed μ* of 0.13, the conventional value (arXiv:cond-mat/9604124), which we take at the phonons' root mean square energy", "program": "dft", "known_error": "In our tests on 39 superconductors it gave 0.3 to 5.5 times the measured transition temperature, and typically 1.3 times, on 20 its λ was typically 1.5 times the value inferred from experiment, and a few metals that hardly superconduct, or don't, got transitions of up to 12 K."}, "notes": ["The mesh of phonons stands for a supercell 13 Å wide. The electrons' smearing of 0.4 eV, with which the phonons were calculated, can hide a weak charge-density wave. For the sums over the Fermi surface, the phonons and their coupling were interpolated onto a much denser mesh.", "Spin–orbit coupling is left out, which may matter with Pt and Au.", "A transition temperature of zero means that none was found down to 0.1 K."], "caution": "Some of these results are doubtful; see the notes after them.", "values": {"electron_phonon_coupling_lambda": 0.33, "lambda_by_the_element_that_moves": {"Mg": 0.06, "Pt": 0.08, "Au": 0.2}, "three_lowest_branches_share_of_lambda_percent": 42, "most_strongly_coupled_share_of_the_zone_that_gives_half_of_lambda_percent": 45, "superconducting_temperature_K": 0.0, "superconducting_temperature_at_other_mu_star_K": {"0.10": 0, "0.16": 0}, "superconducting_temperature_anisotropic_K": 0.0, "sommerfeld_coefficient_with_phonon_enhancement_mJ_per_K2_per_mol_of_formula_units": 5.3, "states_of_both_spins_at_fermi_level_per_eV_per_atom": 0.28, "plasma_energy_eV": 7.7, "root_mean_square_fermi_speed_1e6_m_per_s": 1.16, "coupling_weighted_logarithmic_mean_phonon_energy_meV": 8.2, "coupling_weighted_root_mean_square_phonon_energy_meV": 14, "lambda_times_mean_square_phonon_energy_meV2": 67, "phonon_energy_below_which_half_of_lambda_lies_meV": 7.5, "highest_phonon_energy_meV": 38}, "structure": {"cell": {"a": 3.186, "c": 9.939}, "sites": [["Mg", "1a", 0, 0, 0], ["Mg", "2g", 0, 0, 0.3446], ["Pt", "1d", 0.5, 0.5, 0.5], ["Au", "2h", 0.5, 0.5, 0.1731]], "relaxed_in": "r²SCAN", "starting_structure": "a calculated one from the Alexandria database"}, "ground_state": {"method": "r²SCAN", "program": "dft", "energy_above_hull_meV_per_atom": 9, "magnetic_order": "none"}, "notes_on_the_results": {"notes": ["With an eighth of the points on the mesh for the Fermi surface, λ comes out 2% higher. The full mesh's density of states is within 3% of the converged one. The phonons' own mesh wasn't refined. At q = (0, 0, 0.5), q = (0.5, 0, 0.5) and q = (0.5, 0.5, 0.5) in the reciprocal axes of the cell that is given, where a distortion would double the primitive cell, the phonons are merely interpolated, so an instability there could be missed."]}, "run_times": {"this_property": ["r²SCAN single point, 2 runs (6 atoms): 5 s (100 k-points) and 15 s (864 k-points) on 4 vCPUs (Intel Xeon).", "r²SCAN relaxation (6 atoms, 384 k-points, 5 steps): 12 s on 4 vCPUs (Intel Xeon).", "r²SCAN relaxation (6 atoms, 864 k-points, 4 steps): 9 s on 16 vCPUs (Intel Xeon).", "r²SCAN DFPT electron–phonon coupling with its ground state, Boltzmann resistivity and Eliashberg equations (6 atoms, 432 k-points, 16-point q-mesh, 8,192-point fine k- and q-mesh): 14 min on 60 vCPUs (Intel Xeon).", "Together these used 14 vCPU-hours."]}}